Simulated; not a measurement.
{"formula": "Y3RhSe2", "space_group": "Immm", "property": "Bader charges", "method": {"name": "r²SCAN, with Bader's analysis of the density", "program": "our DFT code", "known_error": "In our tests on over 100 crystals, our DFT code's and VASP's mean charges of an element differed by 0.01 e in the median, and by about 0.3 e at most, in perchlorates, where our DFT code's match a calculation with all the electrons."}, "notes": ["A Bader charge is not an oxidation state: in a salt it's usually smaller, and in an alloy it also counts how the atoms share the space.", "Our own script averages the atoms' charges, and gives any maximum of the density on a bond between two like atoms of a non-metal or metalloid to those atoms.", "Electrons between the atoms, as in an electride, count as an atom's unless the density has a maximum there."], "caution": "The crystal's structure or ground state is in some doubt; see the notes after the results.", "structure": {"cell": {"a": 3.967, "b": 5.831, "c": 12.571}, "sites": [["Y", "2a", 0, 0, 0], ["Y", "4i", 0, 0, 0.3511], ["Rh", "2d", 0.5, 0, 0.5], ["Se", "4j", 0.5, 0, 0.1731]], "relaxed_in": "r²SCAN", "starting_structure": "a calculated one from the Alexandria database"}, "values": {"mean_charges_e": {"Y": 1.73, "Rh": -2.22, "Se": -1.49}, "mean_basin_volumes_Å3": {"Y": 15.9, "Rh": 33.6, "Se": 32.0}}, "ground_state": {"method": "r²SCAN", "program": "our DFT code", "energy_above_hull_meV_per_atom": 59, "magnetic_order": "antiferromagnetic"}, "notes_on_the_results": {"notes": ["The remaining notes are on the crystal's structure and ground state.", "Only some starts reach its moments, and DFT often gives such a metal moments that the real one lacks, so this one's may not be real."]}, "run_times": {"this_property": ["Our DFT code, r²SCAN single point with Bader charges (12 atoms, 324 k-points, spin-polarised): 47 s on 16 vCPUs (AMD EPYC)."]}}